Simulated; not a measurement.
{"formula": "AgCuAl2O4", "space_group": "P-6m2", "property": "lattice thermal conductivity", "of": {"temperature_K": 300}, "method": {"name": "the phonons' Boltzmann equation with three-phonon, four-phonon and isotope scattering, and wave-like tunnelling between branches, on forces from r²SCAN", "program": "The DFT code, phono3py 4.13 and FourPhonon 1.3, with our own scripts for the force constants", "known_error": "In our test of r²SCAN near 300 K on 44 crystals that are bonded in three dimensions, it lay typically 13% above single crystals' measured values and 50% above polycrystals', and one in ten was off by a factor of 2."}, "notes": ["Ag and Cu are ordered here on sites with like surroundings, over which a real sample may mix them at random. The conductivity is the ordered model's. Scattering by disorder is left out, so the disordered alloy's may be several times lower, above all where it mixes unlike masses.", "The conductivity is a mean over directions, for the perfect lattice as it is at 0 K, whether or not that survives to this temperature.", "The force constants were fitted to the forces in 108 randomly displaced supercells, with Born charges found by perturbation theory with r²SCAN.", "The strongest bonds set the cubic forces' share, which says little of a loosely held atom.", "The carriers' medians are weighted by the heat that each mode carries, and that of the free path needn't be the product of the other two. These medians follow whichever modes still carry the heat, so more scattering can raise them.", "Branches are counted from the lowest at each wavevector.", "The phonons' mesh has 1,445 wavevectors, and a listed mode's share of the heat is that of all its equivalent wavevectors together. The modes nearest Γ also stand for the longer waves that the mesh misses, so their shares, and those of the lowest frequencies, depend on the mesh.", "Tunnelling between branches is in the conductivity, and is left out of the shares of the heat and of the medians. Tunnelling isn't calculated again for any figure in grains, with one isotope or without four-phonon scattering.", "The grains' walls are taken to scatter every phonon.", "Wavevectors q are in the reciprocal axes of the conventional cell.", "The remaining notes are on the crystal's structure and ground state.", "r²SCAN binds monovalent Cu in oxides too weakly against divalent Cu and the metal, by about 0.1 eV for each Cu atom in our test against measurement. So it makes Cu₂O unstable against CuO and Cu, though the real one is stable.", "r²SCAN puts Cu's and Ag's filled d levels too high, so such a compound's gap is typically 0.8 to 1.5 eV too narrow, and can close."], "values": {"conductivity_W_per_m_K": 40, "conductivity_by_axis_W_per_m_K": {"a": 45, "b": 45, "c": 32}, "isotopically_pure_conductivity_W_per_m_K": 41, "conductivity_in_100_nm_grains_W_per_m_K": 25, "lattice_thermal_diffusivity_mm2_per_s": 14, "isochoric_heat_capacity_MJ_per_m3_K": 2.85, "heat_carriers": {"median_free_path_nm": 44, "median_speed_km_per_s": 4.7, "median_lifetime_ps": 8.0, "percent_of_heat_capacity_that_carries_half_the_heat": 4.3}, "frequency_below_which_heat_is_carried_cm-1": {"50%": 144, "90%": 401}, "percent_of_heat_by_frequency_cm-1": {"0 to 50": 10, "50 to 100": 26, "100 to 150": 15, "150 to 200": 12, "200 to 250": 10, "250 to 300": 6, "300 to 350": 6, "350 to 400": 6, "400 to 450": 5, "over 450": 5}, "percent_of_heat_by_branch": {"1": 9, "2": 12, "3": 8, "4": 6, "5": 9, "6": 8, "7 to 24": 47}, "modes_that_carry_the_most_heat": [{"branch": 1, "at": "q = (1/17, 0, 0)", "equivalent_wavevectors": 6, "frequency_cm-1": 17, "speed_km_per_s": 2.5, "lifetime_ps": 480, "percent_of_heat": 3.1}, {"branch": 5, "at": "q = (0, 0, 1/5)", "equivalent_wavevectors": 2, "frequency_cm-1": 55, "speed_km_per_s": 9.7, "lifetime_ps": 110, "percent_of_heat": 2.5}, {"branch": 3, "at": "q = (1/17, 0, 1/5)", "equivalent_wavevectors": 12, "frequency_cm-1": 60, "speed_km_per_s": 6.5, "lifetime_ps": 35, "percent_of_heat": 2.4}, {"branch": 2, "at": "q = (2/17, 1/17, 1/5)", "equivalent_wavevectors": 24, "frequency_cm-1": 72, "speed_km_per_s": 5.2, "lifetime_ps": 32, "percent_of_heat": 2.0}, {"branch": 2, "at": "q = (1/17, 1/17, 1/5)", "equivalent_wavevectors": 12, "frequency_cm-1": 59, "speed_km_per_s": 6.4, "lifetime_ps": 34, "percent_of_heat": 1.8}, {"branch": 6, "at": "q = (1/17, 0, 2/5)", "equivalent_wavevectors": 12, "frequency_cm-1": 108, "speed_km_per_s": 7.4, "lifetime_ps": 24, "percent_of_heat": 1.6}, {"branch": 2, "at": "q = (2/17, 0, 1/5)", "equivalent_wavevectors": 12, "frequency_cm-1": 63, "speed_km_per_s": 6.2, "lifetime_ps": 29, "percent_of_heat": 1.4}, {"branch": 4, "at": "q = (1/17, 0, 2/5)", "equivalent_wavevectors": 12, "frequency_cm-1": 68, "speed_km_per_s": 5.1, "lifetime_ps": 47, "percent_of_heat": 1.4}], "heat_capacity_weighted_anharmonic_linewidth_percent_of_frequency": 1.1, "cubic_forces_at_classical_thermal_displacements_percent_of_harmonic": 14, "four_phonon_percent_of_heat_carrying_phonons_scattering": 8, "tunnelling_percent_of_conductivity": 1}, "structure": {"cell": {"a": 2.864, "c": 11.775}, "sites": [["Ag", "1a", 0, 0, 0], ["Cu", "1d", "1/3", "2/3", 0.5], ["Al", "2i", "2/3", "1/3", 0.2606], ["O", "2g", 0, 0, 0.1794], ["O", "2h", "1/3", "2/3", 0.3421]], "relaxed_in": "r²SCAN", "starting_structure": "a calculated one from the Open Quantum Materials Database"}, "ground_state": {"method": "r²SCAN", "program": "dft", "energy_above_hull_meV_per_atom": 27, "magnetic_order": "none"}, "notes_on_the_results": {"notes": ["The conductivity would be 18% higher without four-phonon scattering, and 5% lower in the relaxation-time approximation.", "Our own correction for the longest sound waves, which phono3py's mesh samples poorly, gives 5% of the conductivity.", "A separate calculation of its harmonic spectrum, by frozen waves, found no imaginary mode at its own wavevectors."]}, "run_times": {"this_property": ["Drawing of randomly displaced supercells: 1 s on 4 vCPUs (Intel Xeon).", "r²SCAN single point, 54 runs (40 atoms): from 7 s to 23 s (both of those: 24 k-points) on 16 vCPUs, summing to 11 min.", "r²SCAN single point, 58 runs: from 11 s (24 atoms, 32 k-points) to 30 s (24 atoms, 50 k-points) on 4 vCPUs (AMD EPYC), summing to 19 min.", "r²SCAN DFPT permittivity and Born charges with their ground state (8 atoms, 300 k-points, 300-point k-mesh for the density and further k-points of its own for the field's response): 16 s on 4 vCPUs (AMD EPYC).", "phono3py and FourPhonon, phonon Boltzmann transport with three-phonon scattering and randomly sampled four-phonon processes, after a fit of force constants to given forces (8 atoms, 1,445 three-phonon q-points): 4.5 min on 16 vCPUs (Intel Xeon).", "Together these used 5.3 vCPU-hours."]}}